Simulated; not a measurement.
{"formula": "AuSn2As", "space_group": "R-3m", "property": "band gap", "method": {"name": "HSE06, without phonons or spin–orbit coupling, but for the values that name the coupling", "program": "dft", "known_error": "In our tests HSE06 closed several narrow gaps, of up to 0.3 eV, and an optical one of 0.75 eV. A zero can also be false where the real crystal has a lower symmetry."}, "values": {"band_gap_eV": 0.0, "band_gap_with_spin_orbit_eV": 0.0}, "structure": {"cell": {"a": 3.963, "c": 20.638}, "sites": [["Au", "3a", 0, 0, 0], ["Sn", "6c", 0, 0, 0.2502], ["As", "3b", 0, 0, 0.5]], "relaxed_in": "r²SCAN", "starting_structure": "a calculated one from the Alexandria database"}, "ground_state": {"method": "r²SCAN", "program": "dft", "energy_above_hull_meV_per_atom": 21, "band_gap_eV": 0.0, "band_gap_with_spin_orbit_eV": 0.0, "magnetic_order": "none"}, "notes_on_the_results": {"notes": ["When HSE06 is made self-consistent with spin–orbit coupling, there is still no gap."]}, "run_times": {"this_property": ["HSE06 single point with band energies (4 atoms, 196 k-points, bands at 6 k-points): 17 s on 16 vCPUs (AMD EPYC).", "r²SCAN+SOC single point with band energies (4 atoms, 338 k-points, with a search for the band edges over many further k-points): 10 s on 16 vCPUs (AMD EPYC).", "HSE06+SOC single point with band energies (4 atoms, 196 k-points, bands at 4 k-points): 1.9 min on 16 vCPUs (AMD EPYC).", "Together these used 37 vCPU-minutes."]}}